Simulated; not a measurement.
{"formula": "Ca5V3O13", "space_group": "P6_3/m", "property": "band gap", "method": {"name": "HSE06, without phonons or spin–orbit coupling", "program": "dft", "known_error": "We have no test on such magnets, and in our tests on 44 magnetic insulators of 3d metals HSE06 missed the measured gap by 0.7 eV on average."}, "notes": ["The remaining notes are on the crystal's structure and ground state.", "r²SCAN can choose the wrong magnetic order, or give one to a crystal that really has none."], "values": {"band_gap_eV": 3.42, "gap_type": "indirect, but nearly direct", "valence_top_at": "H", "conduction_bottom_at": "A", "least_direct_gap_eV": 3.43, "least_direct_gap_at": "H"}, "structure": {"cell": {"a": 9.858, "c": 6.892}, "sites": [["Ca", "4f", "1/3", "2/3", 0.0026], ["Ca", "6h", 0.2527, 0.0123, 0.25], ["V", "6h", 0.4032, 0.3728, 0.25], ["O", "2a", 0, 0, 0.25], ["O", "6h", 0.1655, 0.6657, 0.25], ["O", "6h", 0.5312, 0.1365, 0.25], ["O", "12i", 0.0885, 0.3392, 0.5548]], "relaxed_in": "r²SCAN", "starting_structure": "a calculated one from the Alexandria database"}, "ground_state": {"method": "r²SCAN", "program": "dft", "energy_above_hull_meV_per_atom": 9, "band_gap_eV": 1.9, "magnetic_order": "antiferromagnetic"}, "run_times": {"this_property": ["HSE06 single point with band energies (42 atoms, 3×3×3 k-mesh, bands at 4 k-points, spin-polarised): 2.7 min on 32 vCPUs (AMD EPYC)."]}}